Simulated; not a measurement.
{"formula": "Ag4Te3S8", "space_group": "R-3m", "property": "optical response and colour of a metal", "method": {"name": "r²SCAN", "program": "dft", "known_error": "In our tests on 21 metals, its reflectance near 633 nm missed the measured one by 4 percentage points in the median, but by 19 to 28 in copper, TiN and AuAl₂, and in an earlier test by 38 in VN."}, "notes": ["The spectrum is that of independent particles, without local fields or spin–orbit coupling. The free electrons' damping isn't calculated, but taken as 0.1 eV. The transitions between bands are smeared by 0.1 eV, and their lifetimes, which would smooth peaks and dips, are left out.", "A reflectance is a flat surface's at normal incidence, and the colour is that of its mirror reflection in daylight. They and ε are means over polarisations. The film is free-standing and has that mean ε, and the sunlight is AM1.5G. The sphere is far smaller than the wavelength, and a value for a range is a mean over photon energy.", "r²SCAN puts the filled d bands of Ag too high, so any transitions from them begin too low, in a true metal by some tenths of an eV.", "The remaining notes are on the crystal's structure and ground state.", "r²SCAN puts Cu's and Ag's filled d levels too high, so such a compound's gap is typically 0.6 to 1.1 eV too narrow, and can close."], "caution": "Some of these results are doubtful; see the notes after them.", "structure": {"cell": {"a": 7.766, "c": 20.049}, "sites": [["Ag", "3a", 0, 0, 0], ["Ag", "3b", 0, 0, 0.5], ["Ag", "6c", 0, 0, 0.3644], ["Te", "9d", 0.5, 0, 0.5], ["S", "6c", 0, 0, 0.2425], ["S", "18h", 0.1569, 0.8431, 0.0881]], "relaxed_in": "r²SCAN", "starting_structure": "a calculated one from the Alexandria database"}, "values": {"unscreened_plasma_energy_of_free_electrons_eV": null, "polarisation_of_plasmon_and_onset": "none, as they are those of the mean ε", "lowest_plasmon_eV": null, "interband_onset_eV": null, "reflectance_percent": {"450 nm": 48, "550 nm": 43, "633 nm": 42, "650 nm": 42}, "permittivity_at_633_nm": {"ε1": 16, "ε2": 12}, "interband_ε2": {"0.5 eV": 0.7, "0.75 eV": 2.4, "1 eV": 4.4, "1.25 eV": 7.3, "1.5 eV": 7.3, "2 eV": 12, "3 eV": 18, "5 eV": 6.5}, "colour_CIELAB": {"L*": 72, "a*": 2, "b*": -5, "C*": 5}, "sunlight_absorbed_by_an_opaque_piece_percent": 59, "daylight_through_a_10_nm_film_percent": 28, "width_of_hyperbolic_range_eV": 0.0, "absorption_of_a_small_sphere_in_water_um2_per_um3": {"400 to 700 nm": 8.2, "700 to 1350 nm": 2.2}, "mean_interband_ε2_from_800_to_2500_nm": 4.7}, "ground_state": {"method": "r²SCAN", "program": "dft", "energy_above_hull_meV_per_atom": 117, "magnetic_order": "none"}, "notes_on_the_results": {"notes": ["In this method it is a semimetal, whose few free carriers depend on how the Fermi level is smeared. Their plasma energy comes out about 1.2 eV (1.3 across c and 0.9 along c), which is too rough to count as a value, and the plasmon gets none either.", "Up to 8 eV, the mean ε₂ of the transitions between bands has a local peak of 20 at 2.8 eV. It is already over 1 at 0.3 eV, the lowest energy that is looked at, so no onset is given. But it falls under 1 higher up. Counting only energies below 5 eV, it stays there longest from 0.34 eV, and that stretch ends at 0.60 eV.", "At 633 nm, depending on the polarisation, it reflects 44% across c and 39% along c, a contrast of 4 points by the unrounded values.", "The absorption of a small sphere of it in water has no strong, clear peak between 0.5 and 5 eV, but rises to 82 μm² per μm³ by 5 eV. The sphere's plasmon needs ε₁ near −3.5 and a small ε₂.", "From 7.23 eV to 7.37 eV, ε₁ is negative for one polarisation and positive for another, and that is the widest of several such stretches. But to count as hyperbolic it has to be larger in size than ε₂ in both, and no such range is 0.05 eV wide. Within that stretch it comes nearest at 7.35 eV, where ε is 0.08 + 4.5i across c and −0.09 + 4.5i along c."]}, "run_times": {"this_property": ["r²SCAN single point with independent-particle optics (15 atoms, 6×6×6 k-mesh, 185 bands, k·p interpolation between the k-points): 2.0 min on 4 vCPUs (AMD EPYC)."]}}